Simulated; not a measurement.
{"formula": "Li2NpSbTe4", "space_group": "P2/m", "property": "refractive index and optical absorption", "method": {"name": "r²SCAN+rVV10 by independent particles, moved to HSE06's gap, without excitons, local fields, phonons or spin–orbit coupling", "program": "dft", "known_error": "We have no test on magnets, and in our tests on 54 other crystals with direct gaps over 1.2 eV, it missed the refractive index measured below the gap by 3% on average."}, "notes": ["Spin–orbit coupling, which is left out, splits a partly filled f shell, and may change the gap and this spectrum markedly.", "The onsets share the error of HSE06's gap. We have no test on such magnets, and in our tests on four magnetic dioxides of actinides HSE06 missed the measured gap by 0.3 eV on average.", "The remaining notes are on the crystal's structure and ground state.", "A partly filled 5f shell has several states in r²SCAN, and a calculation can end in one that is up to 0.1 eV per atom above the lowest, with another gap and another ranking of the magnetic orders.", "The ground state's moments on neptunium are the spins alone, without the orbital moments that spin–orbit coupling brings. The real moments on neptunium, and their order, may be quite different, or they may vanish.", "The ground state's two gaps alone don't show whether spin–orbit coupling has inverted the bands.", "With moments on an open 5f shell, the gap in r²SCAN+rVV10 was typically one to two thirds of HSE06's in our tests, both without spin–orbit coupling, which may narrow them.", "With spin–orbit coupling a gap in r²SCAN+rVV10 is usually too narrow, unless the bands are inverted, so it needn't be nearer the real one than the gap without.", "r²SCAN+rVV10 can choose the wrong magnetic order, or give one to a crystal that really has none."], "caution": "Some of these results are doubtful; see the notes after them.", "structure": {"cell": {"a": 7.453, "b": 4.373, "c": 7.578, "beta": 109.87}, "sites": [["Li", "1a", 0, 0, 0], ["Li", "1f", 0, 0.5, 0.5], ["Np", "1e", 0.5, 0.5, 0], ["Sb", "1g", 0.5, 0, 0.5], ["Te", "2m", 0.2386, 0, 0.7402], ["Te", "2n", 0.2418, 0.5, 0.2539]], "relaxed_in": "r²SCAN+rVV10", "starting_structure": "a calculated one from the Alexandria database"}, "values": {"refractive_index_at_long_wavelengths": 3.43, "electronic_permittivity": 11.8, "refractive_index_at_589_nm": 4.22, "refractive_index_at_589_nm_by_polarisation": {"perpendicular to the bc plane": 3.96, "along b": 4.3, "along c": 4.4}, "birefringence_at_long_wavelengths": 0.318, "birefringence_at_589_nm": 0.434, "abbe_number": null, "onset_of_direct_absorption_at_1_per_μm_eV": 1.56, "onset_above_band_gap_eV": 0.4, "onset_of_direct_absorption_at_10_per_μm_eV": 2.22, "direct_absorption_at_589_nm_per_μm": 7.0, "efficiency_of_an_ideal_solar_cell_0.5_μm_thick_by_direct_absorption_percent": 23.2}, "ground_state": {"method": "r²SCAN+rVV10", "program": "dft", "energy_above_hull_meV_per_atom": 40, "magnetic_order": "antiferromagnetic"}, "notes_on_the_results": {"notes": ["Every transition is moved up by 0.55 eV, which makes the least direct gap 1.18 eV, as in HSE06. That is also its band gap, to within 0.02 eV.", "The transition across r²SCAN+rVV10's least direct gap is weak: its Kane energy 2|p|²/m is 0.09 eV, as a mean over polarisations. That is summed over the 2 transitions within about 0.03 eV of the lowest. The first transition at that point whose mean Kane energy is 1 eV or more lies 0.71 eV higher.", "Direct absorption that is under 1 per μm, but can still matter in a thick piece, begins at the least direct gap of 1.18 eV.", "Some polarisation reaches 1 per μm at 1.52 eV, and at 1.82 eV all of them do, a spread of 0.31 eV. The first polarisation lies along b and the last at 17° from c, 90° apart.", "Up to 8 eV, the mean ε₂, smoothed by 0.1 eV, has peaks of 23 at 3.3 eV and 7.8 at 6.5 eV.", "Light of 589 nm lies above the direct gap, so the index there is the real part of a complex one, which we haven't tested and which can change fast with the wavelength. The mean index rises by 0.8808 from 656 to 486 nm, for an Abbe number of 3.7, which doesn't count, since the crystal absorbs at or near those wavelengths.", "Sunlight (AM1.5G) offers 41.7 mA/cm² above the band gap of 1.16 eV, of which a film 500 nm thick on a mirror, with no reflection at its front, absorbs 29.2. With only the radiative loss of a perfect absorber with that gap, a film's efficiency would be 23.2%.", "In a magnet one shift for all transitions is crude, and those within an ion's own shell, which colour many such crystals, are missing. With Np, spin–orbit coupling could lower the edge by anything from almost nothing to about 1.2 eV, and no value from this spectrum is corrected for that. If p, d or f levels of Np, Sb and Te form a band edge, spin–orbit coupling mixes them, which can brighten a weak or forbidden transition, though not one that parity forbids, and can shrink the spread between polarisations. r²SCAN+rVV10 misplaces the f levels of Np, so the transitions from or to them are unreliable."]}, "run_times": {"this_property": ["HSE06 single point with band energies (16 atoms, 18 k-points, bands at 6 k-points, spin-polarised): 13 min on 16 vCPUs (AMD EPYC).", "PBEsol+U single point, 2 runs (16 atoms, 6 k-points, spin-polarised): 10 to 97 s each on 4 vCPUs (AMD EPYC).", "PBEsol+U search for the lowest filling of the orbitals (16 atoms, 6 k-points, spin-polarised, light settings): 71 s on 4 vCPUs (AMD EPYC).", "HSE06 single point with band energies, with its SCF unconverged, 2 runs (16 atoms, 18 k-points, bands at 6 k-points, spin-polarised): 85 s to 3.3 min each on 16 vCPUs (AMD EPYC).", "r²SCAN+rVV10 single point with independent-particle optics, 2 runs (16 atoms, 84 k-points, spin-polarised): 3.0 min (1 k-point for the optics, 50 empty bands) and 27 min (106 empty bands, k·p interpolation between the k-points) on 16 vCPUs (AMD EPYC).", "Together these used 13 vCPU-hours."]}}